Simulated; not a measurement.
{"formula": "Ta4AlP", "space_group": "P4/mcc", "property": "electric field gradients and quadrupole couplings", "method": {"name": "r²SCAN", "program": "dft", "known_error": "In our tests on 74 crystals, 83 quadrupole couplings of various elements lay typically 10% from the measured ones, and within 25% four times in five, though small ones can be far off."}, "notes": ["The gradients are for atoms at rest. Vzz is the tensor's principal value of largest size. A coupling is the size of eQVzz/h, for the isotope's tabulated quadrupole moment Q (Stone, IAEA, INDC(NDS)-0833, 2021).", "Spin–orbit coupling is left out, which can move the gradients at and beside Ta. In our tests it moved some heavy elements' by next to nothing, and Bi's in Bi₂Se₃ by over half."], "caution": "Some of these results are doubtful; see the notes after them.", "values": {"sites": {"Ta": {"Vzz_1e21_V_per_m2": 10.5, "asymmetry": 0.68, "isotope": "181Ta", "quadrupole_coupling_size_MHz": 803, "highest_NQR_line_MHz": 164}, "Al": {"Vzz_1e21_V_per_m2": 1.39, "asymmetry": 0.0, "Vzz_axis": "along c (towards a neighbouring Al)", "isotope": "27Al", "quadrupole_coupling_size_MHz": 4.92, "highest_NQR_line_MHz": 1.48}, "P": {"Vzz_1e21_V_per_m2": 6.57, "asymmetry": 0.0}}}, "structure": {"cell": {"a": 6.159, "c": 5.139}, "sites": [["Ta", "8m", 0.1734, 0.3505, 0], ["Al", "2a", 0, 0, 0.25], ["P", "2c", 0.5, 0.5, 0.25]], "relaxed_in": "r²SCAN", "starting_structure": "a calculated one from the Alexandria database"}, "ground_state": {"method": "r²SCAN", "program": "dft", "energy_above_hull_meV_per_atom": 71, "magnetic_order": "none"}, "notes_on_the_results": {"notes": ["By Löwdin's projections, Al's p orbital along the axis of Vzz holds 0.75 electrons, and the two across it 0.93 each on average. These counts move charge from anions to cations, so they compare only between sites with like neighbours, and to about 0.03 electron. In our tests an imbalance of under 0.2 electron followed the gradient poorly.", "At Ta and P, a coarser mesh of k-points may change the gradient by up to a quarter, or by 0.04 × 10²¹ V/m² where it is small.", "The remaining notes are on the crystal's structure and ground state.", "Spin–orbit coupling takes the ground state's density of states at the Fermi level from 0.46 to 0.28 per eV per atom."]}, "run_times": {"this_property": ["r²SCAN single point with electric field gradients (12 atoms, 1,008 k-points): 9 s on 16 vCPUs (AMD EPYC).", "r²SCAN single point with electric field gradients (12 atoms, 432 k-points): 8 s on 4 vCPUs (AMD EPYC).", "r²SCAN single point (12 atoms, 432 k-points): 16 s on 4 vCPUs (AMD EPYC).", "Together these used 4.0 vCPU-minutes."]}}